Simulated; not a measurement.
{"formula": "BaAu2Ga6", "space_group": "P4/mmm", "property": "electric field gradients and quadrupole couplings", "method": {"name": "r²SCAN", "program": "dft", "known_error": "These runs use's own PAW data, which differ from the ground state's."}, "notes": ["The gradients are for atoms at rest. Vzz is the tensor's principal value of largest size. A coupling is the size of eQVzz/h, for the isotope's tabulated quadrupole moment Q (Stone, IAEA, INDC(NDS)-0833, 2021). A site's number counts its element's sites in the structure's order.", "Spin–orbit coupling is left out, which can move the gradients at and beside Au. In our tests it moved some heavy elements' by next to nothing, and Bi's in Bi₂Se₃ by over half."], "caution": "Some of these results are doubtful; see the notes after them.", "structure": {"cell": {"a": 4.822, "c": 8.044}, "sites": [["Ba", "1a", 0, 0, 0], ["Au", "2h", 0.5, 0.5, 0.1718], ["Ga", "1b", 0, 0, 0.5], ["Ga", "1d", 0.5, 0.5, 0.5], ["Ga", "4i", 0, 0.5, 0.3211]], "relaxed_in": "r²SCAN", "starting_structure": "a calculated one from the Alexandria database"}, "values": {"sites": {"Ba": {"Vzz_1e21_V_per_m2": 3.09, "asymmetry": 0.0, "isotope": "137Ba", "quadrupole_coupling_size_MHz": 17.7, "highest_NQR_line_MHz": 8.83}, "Au": {"Vzz_1e21_V_per_m2": -9.27, "asymmetry": 0.0, "Vzz_axis": "along c (along its bonds to Au and Ga)", "isotope": "197Au", "quadrupole_coupling_size_MHz": 123, "highest_NQR_line_MHz": 61.3}, "Ga1": {"Vzz_1e21_V_per_m2": -3.96, "asymmetry": 0.0, "isotope": "69Ga", "quadrupole_coupling_size_MHz": 16.4, "highest_NQR_line_MHz": 8.18}, "Ga2": {"Vzz_1e21_V_per_m2": -7.92, "asymmetry": 0.0, "isotope": "69Ga", "quadrupole_coupling_size_MHz": 32.7, "highest_NQR_line_MHz": 16.4}, "Ga3": {"Vzz_1e21_V_per_m2": 4.52, "asymmetry": 0.73, "isotope": "69Ga", "quadrupole_coupling_size_MHz": 18.7, "highest_NQR_line_MHz": 10.1}}}, "ground_state": {"method": "r²SCAN", "program": "dft", "energy_above_hull_meV_per_atom": 117, "magnetic_order": "none"}, "notes_on_the_results": {"notes": ["By Löwdin's projections in the DFT code, Au's d orbitals hold 9.57 electrons, and dxy + dx²−y² − (dxz + dyz)/2 − dz² is 0.00, with z along the axis of Vzz. These counts move charge from anions to cations, so they compare only between sites with like neighbours, and to about 0.03 electron. A positive imbalance makes Vzz more positive, but uneven p orbitals, which aren't counted, often outweigh it.", "The gradient at Au is less sure than the known error says. Those of linear gold(I) were 11 to 38% too small, and those of square-planar gold(III) up to 1.9 mm/s off, most of all where the measured one is near zero.", "At Ba, Ga1, Ga2 and Ga3, a coarser mesh of k-points may change the gradient by up to a quarter, or by 0.04 × 10²¹ V/m² where it is small."]}, "run_times": {"this_property": ["r²SCAN single point with electric field gradients (9 atoms, 2,016 k-points): 29 s on 4 vCPUs (Intel Xeon).", "r²SCAN single point with electric field gradients on a coarser k-mesh as a check (9 atoms, 968 k-points): 30 s on 4 vCPUs (Intel Xeon).", "r²SCAN single point (9 atoms, 486 k-points): 53 s on 4 vCPUs (Intel Xeon).", "Together these used 7.5 vCPU-minutes."]}}